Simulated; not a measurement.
{"formula": "K2TlPuBr6", "space_group": "P2_1/c", "property": "magnetic ground state among collinear orders", "method": {"name": "r²SCAN+U (U = 1 eV on Pu)", "program": "dft", "known_error": "Our tests don't give its error for the magnetic order of a compound of Np or Pu, and it can choose the wrong order, or give one to a crystal that really has none."}, "notes": ["The moments are spins alone, and a site's is that within a sphere whose radius is about 0.4 of its atom's shortest bond.", "The values with spin–orbit coupling rest on a further run, with no atom moved and the spins started along c. All the others leave it out. A small change in an actinide's spin doesn't show that the coupling matters little.", "The moments on plutonium are the spins alone, without the orbital moment, which opposes the spin and is usually as large or larger. The real moments on plutonium, and their order, may be quite different, or they may vanish. With five 5f electrons plutonium's real moment is about 1 μB at most, and with six it is zero, so a larger spin here doesn't mean a larger real moment.", "With spin–orbit coupling a gap in r²SCAN+U is usually too narrow, so it needn't be nearer the real one than the gap without."], "caution": "Some of these results are doubtful; see the notes after them.", "values": {"magnetic_order": "ferromagnetic", "kind_of_order_is_decided_in_this_method": false, "net_moment_μB_per_formula_unit": 5.0, "magnetisation_T": 0.16, "site_moments_μB": {"Pu": 4.81}, "with_spin_orbit": {"sizes_of_spin_moments_μB": {"Pu": 4.64}, "net_spin_moment_μB_per_formula_unit": 4.85}, "without_it_on_the_same_k_points": {"sizes_of_spin_moments_μB": {"Pu": 4.81}, "net_spin_moment_μB_per_formula_unit": 5.0}, "list_of_orders": [{"order": "spins opposed in none of the Pu–Pu pairs at 7.78 Å and half at 7.91 Å", "energy_meV_per_magnetic_atom": -0.1}, {"order": "parallel spins", "energy_meV_per_magnetic_atom": 0}, {"order": "spins opposed in all of the Pu–Pu pairs at 7.78 Å and none at 7.91 Å", "energy_meV_per_magnetic_atom": 0.0}, {"order": "spins opposed in all of the Pu–Pu pairs at 7.78 Å and all at 7.91 Å", "energy_meV_per_magnetic_atom": 0.1}]}, "structure": {"cell": {"a": 7.783, "b": 8.529, "c": 13.324, "beta": 122.42}, "sites": [["K", "4e", 0.2033, 0.0898, 0.7408], ["Tl", "2a", 0, 0, 0], ["Pu", "2d", 0.5, 0, 0.5], ["Br", "4e", 0.1369, 0.1722, 0.4401], ["Br", "4e", 0.2607, 0.7155, 0.4192], ["Br", "4e", 0.4119, 0.064, 0.2648]], "relaxed_in": "r²SCAN+U (U = 1 eV on Pu)", "starting_structure": "a calculated one from the Alexandria database"}, "ground_state": {"method": "r²SCAN+U", "program": "dft", "energy_above_hull_meV_per_atom": 22}, "notes_on_the_results": {"notes": ["By their coarse meshes of k-points, the list's energies can be several meV off.", "The magnetic order is undecided, since the lowest states are too close to rank with confidence. One of them has opposed spins and no net moment, and the values are for another. The spins lie 7.8 Å or more apart and hardly couple, so they would be paramagnetic at all but the lowest temperatures.", "This is the lowest state found from six collinear starts. The list's distances and energies, per Pu, are from rougher runs with fewer k-points, on the structure relaxed from parallel spins. The differences below zero are too small for those runs to tell, and the lowest had no final run. In the rougher runs, an opposed order at 0.0 meV per Pu has a gap in r²SCAN+U that is 0.06 eV wider than parallel spins'. The list leaves out further states, from +0.1 up.", "The electrons with a U may settle in several states, and this is the lowest that a search found in this cell."]}}